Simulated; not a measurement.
{"material": "amorphous SiO₂/largely crystalline HfO₂ with an oxide layer of 75% La and 25% Rb", "family": "dipole layers between amorphous silica and largely crystalline hafnia", "design": {"dopant": "Rb", "codopant": "La", "share": 75}, "added_cations_1e14_per_cm2": {"La": 5.44, "Rb": 1.81}, "method": "Learned potentials made this structure. NEP89 quenched the two films, and PET-MAD relaxed them, and then, with every mass set to 25 u, melted the middle of the stack at 5000 K, held it at 3200 K for 4.5 ps, cooled it to 1400 K in 9 ps and then to 100 K, and relaxed it. r²SCAN at 500 eV (PAW, Γ point, dipole correction) then relaxed it for up to 12 steps, towards 0.12 eV/Å. Atoms tagged 0 stayed where the potentials put them, and those tagged 2 moved as one body. The undoped stacks' and crystalline oxides' values were calculated beforehand in the DFT code, with the same PAW files. A threshold shift is the vacuum step of a blank, which is the same stack with a layer of HfO₂, less this stack's.", "check_against_measurements": "This method missed its check: for six elements, differences between mean shifts were 0.32 V off, where 0.25 was allowed and predicting no change gives 0.44. That supports a large change's direction, and not its size. The other quantities are unchecked. No measured shift was compared for Rb.", "limits": "There is no silicon channel, gate metal or fixed charge, and the layer was put at the interface by hand. The potentials have no explicit long-range electrostatics. PET-MAD's energies favour large dipoles more than r²SCAN's do, so it probably exaggerates differences between layers. The slab's free faces can set its gap. The melt's height is fixed by an assumed volume for each oxide, which the added thickness mostly repeats.", "note": "This is one small glass. Its step scatters from glass to glass by 0.6 to 1.2 V, depending on the layer, so only the mean of many is a prediction. A state's shares are as the DFT code divides it among the atoms, and another division would give other shares.", "zero_of_the_shifts": "The blank only adds HfO₂ to HfO₂, which should shift nothing, yet its vacuum step lies 0.26 ± 0.05 V from that of the stack with no layer, for an unknown cause. So the zero of these shifts is unsure by about that much, and those from the blank were mostly more negative than the measured ones.", "threshold_shift_of_all_cells_V": {"mean": -1.153, "standard_error": 0.085, "cells": 126, "mean_from_the_stack_with_no_layer": -0.885}, "r2SCAN": {"vacuum_step_hafnia_less_silica_eV": 0.987, "slab_gap_eV": 3.023, "highest_filled_state_shares": {"O": 0.94, "Si": 0.0, "Hf": 0.04, "La": 0.02, "Rb": 0.0}, "lowest_empty_state_shares": {"O": 0.68, "Si": 0.31, "Hf": 0.0, "La": 0.01, "Rb": 0.01}, "threshold_shift_V": -2.614, "largest_force_left_eV_per_angstrom": 0.098, "dopants": {"La": {"effective_coordination_number": 4.85, "oxygen_bond_angstrom": 2.393, "share_of_its_oxygens_on_Si": 0.3, "share_of_its_oxygens_on_Hf": 0.7}, "Rb": {"effective_coordination_number": 5.42, "oxygen_bond_angstrom": 2.902, "share_of_its_oxygens_on_Si": 0.64, "share_of_its_oxygens_on_Hf": 0.36}}, "Si_O_Si_bridges": 43, "oxygens_on_one_Si": 9, "O_O_bonds": 0}, "structure_from_the_learned_potentials": {"cell_angstrom": [10.5, 10.5, 30.0], "elements": "O O O Si O Si Si Si O O O O O O Si O Si Si O O O O O O Si O Si O O Si Si Si O Si O O O Si Si O O O O O O O O Si O O O Si O Si O O O O O O Si O Si O Si O Si O Si O Si O O O O O O O Hf O O O O O O Hf Hf Hf O Hf O Hf O O Hf O O O O O O O O O O Hf O O Hf O O O O Hf O Hf Hf O O O O Hf O Hf O O Hf O O O Hf Hf O O Hf Hf Hf Hf O Hf Hf O O Hf O O O La O La La O O O O La O Rb La Rb O La", "tags": "101000111111111001111000110001010101111100111011101011100000001001110000112112112122122211111222121211211222112211112222212112211111212222212221111111111111111111", "positions_angstrom": [[5.848, 7.671, 11.631], [4.009, 0.845, 5.998], [0.496, 2.7, 9.715], [4.506, 9.771, 6.113], [3.148, 3.468, 6.465], [2.521, 4.906, 7.062], [3.509, 4.958, 9.992], [9.394, 2.929, 9.44], [6.553, 0.321, 15.294], [10.205, 5.868, 10.921], [4.253, 3.861, 12.473], [10.28, 9.512, 12.987], [2.385, 5.642, 10.888], [8.835, 7.343, 12.631], [5.313, 0.193, 14.318], [4.399, 2.02, 8.358], [7.486, 9.611, 6.304], [4.013, 1.906, 9.914], [4.75, 1.631, 13.74], [2.665, 1.055, 10.321], [7.718, 9.667, 12.066], [7.993, 0.663, 6.163], [10.472, 0.589, 6.548], [8.596, 8.468, 5.89], [6.216, 9.276, 11.654], [7.562, 6.07, 10.565], [9.773, 7.464, 6.446], [3.448, 8.718, 5.402], [9.188, 4.302, 8.575], [1.69, 2.362, 10.722], [3.411, 1.947, 7.061], [8.762, 6.02, 11.674], [0.634, 7.739, 5.557], [8.3, 3.19, 12.415], [2.069, 1.305, 7.719], [1.426, 2.491, 12.241], [4.043, 9.865, 14.941], [9.132, 8.884, 12.086], [1.118, 6.605, 11.26], [5.145, 1.851, 11.019], [2.666, 6.396, 6.354], [0.243, 10.16, 8.943], [9.336, 8.656, 10.47], [3.086, 3.334, 10.161], [9.11, 2.309, 13.429], [9.349, 5.873, 6.373], [5.819, 9.767, 10.122], [3.301, 9.447, 16.329], [1.239, 7.883, 10.206], [8.902, 1.745, 8.441], [5.358, 9.897, 12.844], [9.834, 4.478, 7.087], [5.004, 5.361, 10.411], [5.2, 2.613, 12.525], [8.598, 2.939, 10.822], [1.863, 9.152, 7.242], [10.144, 7.732, 8.023], [6.03, 9.548, 5.532], [9.42, 3.087, 6.282], [0.948, 4.583, 7.236], [9.185, 1.55, 6.841], [3.348, 5.159, 8.419], [6.043, 6.607, 10.41], [7.209, 9.273, 7.867], [2.166, 7.961, 6.128], [6.739, 2.991, 12.697], [10.497, 8.591, 9.364], [8.571, 4.79, 12.69], [1.078, 0.036, 7.603], [4.611, 9.432, 7.711], [5.838, 8.989, 8.665], [5.655, 7.423, 9.054], [3.522, 3.952, 17.304], [5.905, 0.876, 20.995], [1.573, 4.298, 24.546], [6.746, 2.175, 18.707], [5.696, 7.654, 20.808], [4.012, 0.789, 24.596], [1.052, 0.094, 17.614], [7.813, 4.28, 20.632], [1.608, 2.551, 22.589], [9.765, 9.487, 18.242], [1.572, 0.798, 24.542], [6.824, 7.792, 24.547], [8.326, 8.232, 20.276], [5.449, 4.292, 23.073], [0.201, 4.294, 23.07], [8.118, 6.041, 24.17], [9.522, 2.583, 19.747], [9.253, 4.617, 19.251], [9.388, 4.019, 17.382], [4.111, 7.701, 19.184], [10.314, 6.344, 18.956], [4.014, 4.291, 24.597], [5.449, 0.79, 23.074], [9.262, 0.794, 24.598], [3.082, 0.245, 17.258], [1.61, 9.542, 22.588], [0.374, 0.666, 21.056], [9.265, 4.293, 24.596], [0.33, 7.808, 21.043], [0.194, 4.491, 20.931], [9.581, 2.546, 22.78], [1.786, 5.881, 15.878], [7.689, 5.934, 18.691], [8.116, 9.541, 24.172], [9.586, 9.546, 22.783], [4.332, 2.541, 22.783], [6.618, 9.536, 20.298], [2.939, 7.705, 20.782], [6.859, 6.043, 22.587], [9.584, 6.043, 22.777], [4.485, 9.64, 19.695], [8.582, 7.681, 18.223], [1.283, 1.864, 18.474], [3.644, 5.85, 16.861], [8.114, 2.543, 24.173], [4.334, 9.54, 22.78], [6.86, 9.537, 22.589], [6.824, 4.295, 24.543], [1.574, 7.792, 24.54], [7.584, 2.197, 20.513], [1.61, 6.04, 22.584], [1.466, 6.186, 20.273], [5.106, 6.032, 18.663], [4.334, 6.04, 22.78], [0.198, 0.796, 23.073], [2.5, 6.564, 18.563], [8.293, 0.282, 20.236], [5.27, 4.264, 20.904], [9.97, 9.484, 20.309], [1.065, 2.566, 20.406], [9.266, 7.791, 24.593], [10.18, 0.906, 16.336], [0.201, 7.792, 23.068], [5.452, 7.79, 23.073], [2.865, 6.04, 24.169], [2.864, 2.542, 24.171], [4.014, 7.79, 24.597], [6.423, 5.756, 20.323], [2.866, 9.539, 24.171], [6.858, 2.541, 22.59], [6.821, 0.791, 24.543], [2.77, 9.928, 20.785], [2.907, 1.378, 20.551], [3.958, 8.152, 17.056], [1.537, 3.05, 14.916], [4.252, 2.816, 19.257], [8.964, 7.441, 16.288], [0.4, 1.265, 14.128], [1.088, 3.706, 16.991], [7.005, 9.13, 18.259], [1.682, 9.192, 15.941], [2.313, 4.105, 19.823], [1.481, 9.568, 19.346], [0.27, 7.508, 15.063], [1.332, 6.857, 12.824], [7.206, 4.855, 15.785], [2.7, 4.733, 13.834], [2.689, 9.4, 12.283], [4.411, 5.601, 15.09], [7.899, 0.62, 17.272]]}, "structure_after_r2SCAN": {"cell_angstrom": [10.5, 10.5, 30.0], "elements": "O O O Si O Si Si Si O O O O O O Si O Si Si O O O O O O Si O Si O O Si Si Si O Si O O O Si Si O O O O O O O O Si O O O Si O Si O O O O O O Si O Si O Si O Si O Si O Si O O O O O O O Hf O O O O O O Hf Hf Hf O Hf O Hf O O Hf O O O O O O O O O O Hf O O Hf O O O O Hf O Hf Hf O O O O Hf O Hf O O Hf O O O Hf Hf O O Hf Hf Hf Hf O Hf Hf O O Hf O O O La O La La O O O O La O Rb La Rb O La", "tags": "101000111111111001111000110001010101111100111011101011100000001001110000112112112122122211111222121211211222112211112222212112211111212222212221111111111111111111", "positions_angstrom": [[5.582, 7.746, 11.64], [4.009, 0.845, 5.998], [0.345, 2.653, 9.842], [4.506, 9.771, 6.113], [3.148, 3.468, 6.465], [2.521, 4.906, 7.062], [3.356, 4.921, 10.035], [9.282, 2.943, 9.463], [6.094, 0.555, 15.249], [9.996, 5.954, 10.802], [3.855, 4.04, 12.292], [10.014, 9.57, 12.89], [2.107, 5.6, 10.744], [8.64, 7.38, 12.583], [4.902, 0.434, 14.233], [4.399, 2.02, 8.358], [7.486, 9.611, 6.304], [3.928, 1.909, 9.884], [4.492, 1.9, 13.621], [2.633, 0.984, 10.261], [7.463, 9.668, 12.055], [7.993, 0.663, 6.163], [10.472, 0.589, 6.548], [8.596, 8.468, 5.89], [5.943, 9.355, 11.665], [7.356, 6.063, 10.655], [9.773, 7.464, 6.446], [3.448, 8.718, 5.402], [9.188, 4.302, 8.575], [1.606, 2.234, 10.727], [3.411, 1.947, 7.061], [8.622, 6.027, 11.666], [0.634, 7.739, 5.557], [7.999, 3.264, 12.312], [2.069, 1.305, 7.719], [1.384, 2.182, 12.249], [3.512, 10.263, 14.806], [8.883, 8.924, 11.996], [0.93, 6.619, 11.195], [5.045, 2.031, 10.99], [2.666, 6.396, 6.354], [0.243, 10.16, 8.943], [9.139, 8.723, 10.38], [2.898, 3.283, 10.058], [8.627, 2.106, 13.144], [9.349, 5.873, 6.373], [5.693, 9.812, 10.086], [2.596, 9.887, 16.12], [1.103, 7.939, 10.218], [8.902, 1.745, 8.441], [5.054, 10.05, 12.797], [9.834, 4.478, 7.087], [4.823, 5.431, 10.428], [4.93, 2.894, 12.43], [8.293, 3.053, 10.701], [1.863, 9.152, 7.242], [10.144, 7.732, 8.023], [6.03, 9.548, 5.532], [9.42, 3.087, 6.282], [0.948, 4.583, 7.236], [9.185, 1.55, 6.841], [3.348, 5.159, 8.419], [5.867, 6.649, 10.464], [7.209, 9.273, 7.867], [2.166, 7.961, 6.128], [6.424, 3.458, 12.607], [10.388, 8.624, 9.367], [8.579, 4.772, 12.668], [1.078, 0.036, 7.603], [4.611, 9.432, 7.711], [5.838, 8.989, 8.665], [5.655, 7.423, 9.054], [2.639, 4.248, 17.105], [4.954, 1.389, 20.745], [0.578, 4.793, 24.32], [5.835, 2.744, 18.531], [4.777, 8.132, 20.569], [3.017, 1.284, 24.37], [0.327, 0.529, 17.489], [6.933, 4.781, 20.407], [0.613, 3.047, 22.364], [8.915, 10.0, 18.029], [0.577, 1.293, 24.317], [5.83, 8.288, 24.321], [7.404, 8.741, 20.046], [4.455, 4.787, 22.847], [-0.794, 4.79, 22.845], [7.123, 6.536, 23.945], [8.607, 3.066, 19.411], [8.319, 5.115, 18.956], [8.48, 4.499, 17.078], [3.197, 8.149, 19.01], [9.405, 6.82, 18.726], [3.02, 4.786, 24.371], [4.454, 1.286, 22.848], [8.267, 1.289, 24.373], [2.334, 0.684, 17.043], [0.615, 10.038, 22.363], [-0.653, 1.195, 20.838], [8.27, 4.788, 24.371], [-0.622, 8.287, 20.82], [-0.784, 4.976, 20.693], [8.586, 3.041, 22.555], [1.038, 6.117, 15.703], [6.774, 6.464, 18.452], [7.121, 10.036, 23.946], [8.591, 10.041, 22.557], [3.338, 3.036, 22.558], [5.689, 10.029, 20.047], [2.014, 8.157, 20.595], [5.865, 6.539, 22.362], [8.589, 6.539, 22.552], [3.56, 10.098, 19.482], [7.672, 8.215, 17.979], [0.543, 2.279, 18.341], [2.828, 6.149, 16.826], [7.12, 3.038, 23.948], [3.339, 10.035, 22.555], [5.866, 10.033, 22.364], [5.829, 4.79, 24.318], [0.579, 8.287, 24.314], [6.647, 2.714, 20.333], [0.616, 6.535, 22.359], [0.516, 6.651, 20.067], [4.181, 6.444, 18.488], [3.34, 6.536, 22.555], [-0.796, 1.292, 22.848], [1.598, 7.023, 18.354], [7.343, 0.802, 19.947], [4.372, 4.732, 20.692], [9.046, 9.981, 20.11], [0.116, 3.058, 20.216], [8.271, 8.286, 24.367], [9.565, 1.463, 16.207], [-0.794, 8.287, 22.843], [4.458, 8.285, 22.848], [1.87, 6.535, 23.943], [1.869, 3.038, 23.946], [3.019, 8.285, 24.371], [5.527, 6.223, 20.126], [1.871, 10.035, 23.945], [5.863, 3.036, 22.365], [5.826, 1.287, 24.318], [1.901, 10.36, 20.654], [1.956, 1.801, 20.472], [3.131, 8.574, 16.884], [0.812, 3.347, 14.658], [3.324, 3.176, 19.136], [8.244, 7.887, 16.092], [0.002, 1.332, 14.06], [0.161, 3.969, 16.715], [6.128, 9.633, 18.032], [1.001, 9.679, 15.611], [1.386, 4.574, 19.651], [0.594, 10.032, 19.214], [-0.353, 7.764, 14.987], [1.086, 6.874, 12.751], [6.472, 5.575, 15.49], [2.273, 4.877, 13.836], [2.363, 9.436, 12.357], [3.751, 5.989, 15.093], [7.226, 1.256, 17.24]]}, "run_times": ["melt and quench of 2 cells with the learned potential PET-MAD, 64 runs (162 atoms): 1,971 to 5,144 s each on 4 vCPUs (AMD EPYC, Intel Xeon).", "r²SCAN relaxation, 126 runs (162 atoms): 99 to 1,410 s each on 16 vCPUs (AMD EPYC, Intel Xeon).", "HSE06 single point, 4 runs (162 atoms): 381 to 1,614 s each on 16 vCPUs (AMD EPYC, Intel Xeon)."]}